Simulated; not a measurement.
{"formula": "CaAc2NpO6", "space_group": "P2_1/c", "property": "electric field gradients and quadrupole couplings", "method": {"name": "r²SCAN+U (U = 1 eV on Np)", "program": "dft", "known_error": "In our tests on 74 crystals, none a known magnet or with a U, 83 quadrupole couplings lay typically 10% from the measured ones, but small ones can be far off, and in four salts with nearly degenerate d orbitals Fe's Mössbauer splittings were mostly 1.6 to 3 times too large."}, "notes": ["The gradients are for atoms at rest. Vzz is the tensor's principal value of largest size. A coupling is the size of eQVzz/h, for the isotope's tabulated quadrupole moment Q (Stone, IAEA, INDC(NDS)-0833, 2021). A site's number counts its element's sites in the structure's order.", "Spin–orbit coupling is left out, which can move the gradients at and beside Np. In our tests it moved some heavy elements' by next to nothing, and Bi's in Bi₂Se₃ by over half.", "We haven't compared a gradient at Ac with measurement, so the known error doesn't cover it.", "The gradients are those of the magnetic state, whose order, uneven filling of the orbitals or slight distortion can give a site a gradient or an asymmetry that the structure's symmetry forbids. Where it makes a site's atoms differ, the largest is given. An NQR line leaves out the hyperfine field of that order, which would split it.", "The remaining notes are on the crystal's structure and ground state.", "The ground state's moments on neptunium are the spins alone, without the orbital moments that spin–orbit coupling brings. The real moments on neptunium, and their order, may be quite different, or they may vanish.", "With spin–orbit coupling a gap in r²SCAN+U is usually too narrow, so it needn't be nearer the real one than the gap without.", "r²SCAN+U can choose the wrong magnetic order, or give one to a crystal that really has none."], "caution": "Some of these results are doubtful; see the notes after them.", "values": {"sites": {"Ca": {"Vzz_1e21_V_per_m2": 1.28, "asymmetry": 0.15, "isotope": "43Ca", "quadrupole_coupling_size_MHz": 1.26, "highest_NQR_line_MHz": 0.269}, "Ac": {"Vzz_1e21_V_per_m2": -32.1, "asymmetry": 0.64}, "Np": {"Vzz_1e21_V_per_m2": null}, "O1": {"Vzz_1e21_V_per_m2": 2.33, "asymmetry": 0.12, "Vzz_axis": "at 86° to its shortest bond (to Np)", "isotope": "17O", "quadrupole_coupling_size_MHz": 1.44, "highest_NQR_line_MHz": 0.431}, "O2": {"Vzz_1e21_V_per_m2": 2.09, "asymmetry": 0.14, "Vzz_axis": "at 86° to its shortest bond (to Np)", "isotope": "17O", "quadrupole_coupling_size_MHz": 1.3, "highest_NQR_line_MHz": 0.387}, "O3": {"Vzz_1e21_V_per_m2": 0.49, "asymmetry": 0.7, "Vzz_axis": "at 80° to its shortest bond (to Np)", "isotope": "17O", "quadrupole_coupling_size_MHz": 0.301, "highest_NQR_line_MHz": 0.084}}}, "structure": {"cell": {"a": 6.05, "b": 6.23, "c": 10.571, "beta": 124.45}, "sites": [["Ca", "2a", 0, 0, 0], ["Ac", "4e", 0.2319, 0.05, 0.7474], ["Np", "2d", 0.5, 0, 0.5], ["O", "4e", 0.1416, 0.191, 0.4398], ["O", "4e", 0.237, 0.7064, 0.4296], ["O", "4e", 0.3786, 0.0543, 0.2567]], "relaxed_in": "r²SCAN+U (U = 1 eV on Np)", "starting_structure": "a calculated one from the Alexandria database"}, "ground_state": {"method": "r²SCAN+U", "program": "dft", "energy_above_hull_meV_per_atom": 31, "magnetic_order": "ferromagnetic", "kind_of_order_is_decided_in_this_method": false}, "notes_on_the_results": {"notes": ["In 10²¹ V/m², Vzz comes out as +13.7 (asymmetry 0.97) at Np. That isn't given as a value, since the f shell may be partly filled, and this calculation can't be relied on for which of its orbitals are filled.", "By Löwdin's projections, O1's p orbital along the axis of Vzz holds 1.61 electrons, and the two across it 1.64 each on average; O2's p orbital along the axis of Vzz holds 1.62 electrons, and the two across it 1.64 each on average; O3's p orbital along the axis of Vzz holds 1.64 electrons, and the two across it 1.62 each on average. These counts move charge from anions to cations, so they compare only between sites with like neighbours, and to about 0.03 electron. In our tests an imbalance of under 0.2 electron followed the gradient poorly.", "Where the asymmetry is near 1, Vzz's sign and axis say little.", "The remaining notes are on the crystal's structure and ground state.", "The magnetic order is undecided, since the lowest states are too close to rank with confidence.", "The gap depends on the order: in r²SCAN+U and on the same k-points, another state, with opposed spins and no net moment, has a gap that is 0.10 eV wider.", "The electrons with a U may settle in several states, and this is the lowest that a search found in this cell."]}, "run_times": {"this_property": ["r²SCAN+U single point with electric field gradients (20 atoms, 120 k-points, spin-polarised): 70 s on 16 vCPUs (Intel Xeon).", "r²SCAN+U single point (20 atoms, 120 k-points, spin-polarised): 97 s on 16 vCPUs (Intel Xeon).", "Together these used 45 vCPU-minutes."]}}